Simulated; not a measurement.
{"material": "amorphous Hf₀.₈La₀.₂O₁.₉ on GaN", "family": "amorphous insulators on GaN and silicon carbide", "design": {"channel": "GaN", "host": "Hf", "guest": "La", "share": 0.2, "nitrogen": 0}, "what": "one periodic stack of amorphous Hf₀.₈La₀.₂O₁.₉ and GaN(0001), with two interfaces", "formula": "Ga120Hf32La8H18N120O85", "method": "Quenched from the melt with the learned potential PET-MAD, and partly relaxed in r²SCAN with the channel's inner planes held. The barriers use this stack's line-up, HSE06 edges for the channel, and dielectric-dependent PBE0 edges for the vibrating glass. The channel is two mirrored halves, whose backs are capped with hydrogen and face each other across a gap.", "check_against_measurements": {"summary": "Barriers for holes were compared with 18 photoemission values from three groups, mostly of simple oxides on GaN. A change of insulator within one group's values was 0.63 eV off, against 1.03 eV for predicting no change, but among the metal oxides alone it was hardly better than predicting no change. Barriers for electrons failed the same check (1.6 eV off, no better than no change), and oxynitrides, the interface's own dipole and the other properties are unchecked.", "properties": {"barrier for holes": {"bar": "missed, with an error in a change of 0.63 eV, where 0.5 was allowed and predicting no change gives 1.03", "least_change_taken_as_resolved": "0.65 eV"}}, "failed": {"barrier for electrons": "an error in a change of 1.63 eV, against a bar of 0.50 and 1.60 for predicting no change"}}, "known_limit": "Against 12 measured cases on GaN and SiC, ten of this method's conduction edges were within about 0.8 eV, as often high as low. MgO's was about 3 eV too low, and that of an oxide of Al and Ti 1.5 eV too high. So a change in the barrier for electrons between insulators was no better than predicting none.", "caveats": ["By our own rule, a cell is partly crystallised if its cations' strongest Bragg peak is over half a perfect crystal's. Glassy ones have 0.15 to 0.4 of it, and some lie between.", "The hybrid's gaps of these glasses can miss those of real films by about 2 eV either way. Silica's is 9.9 eV against a measured 8.9 (Afanas'ev and Stesmans, 2000), and MgO's barriers on GaN are 2.3 eV for holes and 0.1 for electrons, against a measured 1.2 and 2.8 (Supardan and colleagues, 2019)."], "against_photoemission": "This very pair wasn't compared. In the check's HfO₂ on GaN, the barrier for holes is 0.31 eV above the median of 2 series of measurements (whose values span 1.3 eV). This design may miss by another amount.", "quench_ps": 13.8, "partly_crystallised": false, "strongest_bragg_peak_of_the_cations": 0.285, "barriers_ev": {"electrons": 1.992, "holes": 1.074}, "r2scan_gap_at_one_k_point_ev": 2.427, "largest_force_left_ev_angstrom": 0.084, "structure_from_learned_potential": {"lattice_angstrom": [[9.567, 5.524, 0.0], [-9.567, 5.524, 0.0], [0.0, 0.0, 47.574]], "sites_fractional": [["Ga", 0.9954, 0.4962, 0.5895], ["Ga", 0.1641, 0.828, 0.5907], ["Ga", 0.997, 0.9975, 0.5905], ["Ga", 0.163, 0.3293, 0.589], ["Ga", 0.3325, 0.6663, 0.5883], ["Ga", 0.3306, 0.1672, 0.5901], ["Ga", 0.4945, 0.4939, 0.5893], ["Ga", 0.6644, 0.8254, 0.587], ["Ga", 0.499, 0.994, 0.5874], ["Ga", 0.6658, 0.329, 0.5908], ["Ga", 0.8284, 0.6613, 0.5888], ["Ga", 0.8256, 0.1567, 0.5882], ["N", 0.1621, 0.6629, 0.5758], ["N", 0.3302, 0.9976, 0.5774], ["N", 0.1631, 0.1625, 0.5761], ["N", 0.3288, 0.4959, 0.5762], ["N", 0.4993, 0.8289, 0.5744], ["N", 0.4996, 0.3298, 0.5766], ["N", 0.6615, 0.6575, 0.5752], ["N", 0.832, 0.9934, 0.5751], ["N", 0.664, 0.1637, 0.5756], ["N", 0.8302, 0.4961, 0.5761], ["N", 0.9981, 0.8308, 0.5771], ["N", 0.9947, 0.3278, 0.5769], ["Ga", 0.1658, 0.6665, 0.5351], ["Ga", 0.3324, 0.9997, 0.5356], ["Ga", 0.1661, 0.1658, 0.5352], ["Ga", 0.333, 0.4996, 0.5351], ["Ga", 0.5, 0.8327, 0.5342], ["Ga", 0.5004, 0.3329, 0.5355], ["Ga", 0.666, 0.6651, 0.5346], ["Ga", 0.8339, 0.9992, 0.5346], ["Ga", 0.6666, 0.167, 0.5348], ["Ga", 0.8329, 0.4994, 0.5352], ["Ga", 0.0001, 0.8334, 0.5357], ["Ga", 0.9996, 0.333, 0.5353], ["N", 0.0, 0.5, 0.5217], ["N", 0.1667, 0.8333, 0.5217], ["N", 0.0, 0.0, 0.5217], ["N", 0.1667, 0.3333, 0.5217], ["N", 0.3333, 0.6667, 0.5217], ["N", 0.3333, 0.1667, 0.5217], ["N", 0.5, 0.5, 0.5217], ["N", 0.6667, 0.8333, 0.5217], ["N", 0.5, 0.0, 0.5217], ["N", 0.6667, 0.3333, 0.5217], ["N", 0.8333, 0.6667, 0.5217], ["N", 0.8333, 0.1667, 0.5217], ["Ga", 0.0, 0.5, 0.4806], ["Ga", 0.1667, 0.8333, 0.4806], ["Ga", 0.0, 0.0, 0.4806], ["Ga", 0.1667, 0.3333, 0.4806], ["Ga", 0.3333, 0.6667, 0.4806], ["Ga", 0.3333, 0.1667, 0.4806], ["Ga", 0.5, 0.5, 0.4806], ["Ga", 0.6667, 0.8333, 0.4806], ["Ga", 0.5, 0.0, 0.4806], ["Ga", 0.6667, 0.3333, 0.4806], ["Ga", 0.8333, 0.6667, 0.4806], ["Ga", 0.8333, 0.1667, 0.4806], ["N", 0.1667, 0.6667, 0.4671], ["N", 0.3333, 1.0, 0.4671], ["N", 0.1667, 0.1667, 0.4671], ["N", 0.3333, 0.5, 0.4671], ["N", 0.5, 0.8333, 0.4671], ["N", 0.5, 0.3333, 0.4671], ["N", 0.6667, 0.6667, 0.4671], ["N", 0.8333, 1.0, 0.4671], ["N", 0.6667, 0.1667, 0.4671], ["N", 0.8333, 0.5, 0.4671], ["N", 0.0, 0.8333, 0.4671], ["N", 1.0, 0.3333, 0.4671], ["Ga", 0.1667, 0.6667, 0.426], ["Ga", 0.3333, 1.0, 0.426], ["Ga", 0.1667, 0.1667, 0.426], ["Ga", 0.3333, 0.5, 0.426], ["Ga", 0.5, 0.8333, 0.426], ["Ga", 0.5, 0.3333, 0.426], ["Ga", 0.6667, 0.6667, 0.426], ["Ga", 0.8333, 1.0, 0.426], ["Ga", 0.6667, 0.1667, 0.426], ["Ga", 0.8333, 0.5, 0.426], ["Ga", 0.0, 0.8333, 0.426], ["Ga", 1.0, 0.3333, 0.426], ["N", 0.0, 0.5, 0.4125], ["N", 0.1667, 0.8333, 0.4125], ["N", 0.0, 0.0, 0.4125], ["N", 0.1667, 0.3333, 0.4125], ["N", 0.3333, 0.6667, 0.4125], ["N", 0.3333, 0.1667, 0.4125], ["N", 0.5, 0.5, 0.4125], ["N", 0.6667, 0.8333, 0.4125], ["N", 0.5, 0.0, 0.4125], ["N", 0.6667, 0.3333, 0.4125], ["N", 0.8333, 0.6667, 0.4125], ["N", 0.8333, 0.1667, 0.4125], ["Ga", 0.0, 0.5, 0.3714], ["Ga", 0.1667, 0.8333, 0.3714], ["Ga", 0.0, 0.0, 0.3714], ["Ga", 0.1667, 0.3333, 0.3714], ["Ga", 0.3333, 0.6667, 0.3714], ["Ga", 0.3333, 0.1667, 0.3714], ["Ga", 0.5, 0.5, 0.3714], ["Ga", 0.6667, 0.8333, 0.3714], ["Ga", 0.5, 0.0, 0.3714], ["Ga", 0.6667, 0.3333, 0.3714], ["Ga", 0.8333, 0.6667, 0.3714], ["Ga", 0.8333, 0.1667, 0.3714], ["N", 0.1667, 0.6667, 0.3579], ["N", 0.3333, 1.0, 0.3579], ["N", 0.1667, 0.1667, 0.3579], ["N", 0.3333, 0.5, 0.3579], ["N", 0.5, 0.8333, 0.3579], ["N", 0.5, 0.3333, 0.3579], ["N", 0.6667, 0.6667, 0.3579], ["N", 0.8333, 1.0, 0.3579], ["N", 0.6667, 0.1667, 0.3579], ["N", 0.8333, 0.5, 0.3579], ["N", 0.0, 0.8333, 0.3579], ["N", 1.0, 0.3333, 0.3579], ["H", 0.3333, 1.0, 0.3365], ["H", 0.1667, 0.1667, 0.3365], ["H", 0.3333, 0.5, 0.3365], ["H", 0.5, 0.8333, 0.3365], ["H", 0.6667, 0.6667, 0.3365], ["H", 0.6667, 0.1667, 0.3365], ["H", 0.8333, 0.5, 0.3365], ["H", 0.0, 0.8333, 0.3365], ["H", 1.0, 0.3333, 0.3365], ["Ga", 0.0046, 0.5024, 0.0008], ["Ga", 0.1715, 0.8329, 0.0003], ["Ga", 0.006, 0.9998, 0.0], ["Ga", 0.1645, 0.3323, 0.997], ["Ga", 0.3358, 0.6644, 0.0019], ["Ga", 0.3318, 0.1613, 0.9973], ["Ga", 0.4977, 0.5006, 0.9977], ["Ga", 0.6712, 0.8324, 0.0021], ["Ga", 0.5011, 0.9965, 0.0004], ["Ga", 0.6691, 0.3291, 0.0003], ["Ga", 0.8338, 0.6644, 0.0076], ["Ga", 0.8328, 0.1567, 0.0005], ["N", 0.1701, 0.6675, 0.0144], ["N", 0.334, 0.9997, 0.0137], ["N", 0.1698, 0.1677, 0.0123], ["N", 0.3315, 0.4955, 0.0134], ["N", 0.5036, 0.8312, 0.0142], ["N", 0.4994, 0.3324, 0.0111], ["N", 0.6652, 0.6613, 0.0141], ["N", 0.8388, 0.9951, 0.0148], ["N", 0.6694, 0.1628, 0.0142], ["N", 0.8349, 0.4978, 0.0139], ["N", 0.0029, 0.8311, 0.0137], ["N", 0.9979, 0.331, 0.0126], ["Ga", 0.1674, 0.6671, 0.055], ["Ga", 0.3339, 0.0009, 0.0544], ["Ga", 0.1681, 0.1679, 0.0537], ["Ga", 0.3326, 0.4985, 0.0542], ["Ga", 0.5002, 0.8336, 0.055], ["Ga", 0.4991, 0.333, 0.0533], ["Ga", 0.6642, 0.6654, 0.0555], ["Ga", 0.8344, 1.0, 0.0552], ["Ga", 0.6673, 0.1657, 0.0547], ["Ga", 0.8334, 0.4976, 0.0555], ["Ga", 0.0023, 0.8352, 0.0554], ["Ga", 0.0003, 0.3325, 0.0539], ["N", 0.0, 0.5, 0.068], ["N", 0.1667, 0.8333, 0.068], ["N", 0.0, 0.0, 0.068], ["N", 0.1667, 0.3333, 0.068], ["N", 0.3333, 0.6667, 0.068], ["N", 0.3333, 0.1667, 0.068], ["N", 0.5, 0.5, 0.068], ["N", 0.6667, 0.8333, 0.068], ["N", 0.5, 0.0, 0.068], ["N", 0.6667, 0.3333, 0.068], ["N", 0.8333, 0.6667, 0.068], ["N", 0.8333, 0.1667, 0.068], ["Ga", 0.0, 0.5, 0.1092], ["Ga", 0.1667, 0.8333, 0.1092], ["Ga", 0.0, 0.0, 0.1092], ["Ga", 0.1667, 0.3333, 0.1092], ["Ga", 0.3333, 0.6667, 0.1092], ["Ga", 0.3333, 0.1667, 0.1092], ["Ga", 0.5, 0.5, 0.1092], ["Ga", 0.6667, 0.8333, 0.1092], ["Ga", 0.5, 0.0, 0.1092], ["Ga", 0.6667, 0.3333, 0.1092], ["Ga", 0.8333, 0.6667, 0.1092], ["Ga", 0.8333, 0.1667, 0.1092], ["N", 0.1667, 0.6667, 0.1226], ["N", 0.3333, 1.0, 0.1226], ["N", 0.1667, 0.1667, 0.1226], ["N", 0.3333, 0.5, 0.1226], ["N", 0.5, 0.8333, 0.1226], ["N", 0.5, 0.3333, 0.1226], ["N", 0.6667, 0.6667, 0.1226], ["N", 0.8333, 1.0, 0.1226], ["N", 0.6667, 0.1667, 0.1226], ["N", 0.8333, 0.5, 0.1226], ["N", 0.0, 0.8333, 0.1226], ["N", 1.0, 0.3333, 0.1226], ["Ga", 0.1667, 0.6667, 0.1638], ["Ga", 0.3333, 1.0, 0.1638], ["Ga", 0.1667, 0.1667, 0.1638], ["Ga", 0.3333, 0.5, 0.1638], ["Ga", 0.5, 0.8333, 0.1638], ["Ga", 0.5, 0.3333, 0.1638], ["Ga", 0.6667, 0.6667, 0.1638], ["Ga", 0.8333, 1.0, 0.1638], ["Ga", 0.6667, 0.1667, 0.1638], ["Ga", 0.8333, 0.5, 0.1638], ["Ga", 0.0, 0.8333, 0.1638], ["Ga", 1.0, 0.3333, 0.1638], ["N", 0.0, 0.5, 0.1772], ["N", 0.1667, 0.8333, 0.1772], ["N", 0.0, 0.0, 0.1772], ["N", 0.1667, 0.3333, 0.1772], ["N", 0.3333, 0.6667, 0.1772], ["N", 0.3333, 0.1667, 0.1772], ["N", 0.5, 0.5, 0.1772], ["N", 0.6667, 0.8333, 0.1772], ["N", 0.5, 0.0, 0.1772], ["N", 0.6667, 0.3333, 0.1772], ["N", 0.8333, 0.6667, 0.1772], ["N", 0.8333, 0.1667, 0.1772], ["Ga", 0.0, 0.5, 0.2184], ["Ga", 0.1667, 0.8333, 0.2184], ["Ga", 0.0, 0.0, 0.2184], ["Ga", 0.1667, 0.3333, 0.2184], ["Ga", 0.3333, 0.6667, 0.2184], ["Ga", 0.3333, 0.1667, 0.2184], ["Ga", 0.5, 0.5, 0.2184], ["Ga", 0.6667, 0.8333, 0.2184], ["Ga", 0.5, 0.0, 0.2184], ["Ga", 0.6667, 0.3333, 0.2184], ["Ga", 0.8333, 0.6667, 0.2184], ["Ga", 0.8333, 0.1667, 0.2184], ["N", 0.1667, 0.6667, 0.2318], ["N", 0.3333, 1.0, 0.2318], ["N", 0.1667, 0.1667, 0.2318], ["N", 0.3333, 0.5, 0.2318], ["N", 0.5, 0.8333, 0.2318], ["N", 0.5, 0.3333, 0.2318], ["N", 0.6667, 0.6667, 0.2318], ["N", 0.8333, 1.0, 0.2318], ["N", 0.6667, 0.1667, 0.2318], ["N", 0.8333, 0.5, 0.2318], ["N", 0.0, 0.8333, 0.2318], ["N", 1.0, 0.3333, 0.2318], ["H", 0.3333, 1.0, 0.2533], ["H", 0.1667, 0.1667, 0.2533], ["H", 0.3333, 0.5, 0.2533], ["H", 0.5, 0.8333, 0.2533], ["H", 0.6667, 0.6667, 0.2533], ["H", 0.6667, 0.1667, 0.2533], ["H", 0.8333, 0.5, 0.2533], ["H", 0.0, 0.8333, 0.2533], ["H", 1.0, 0.3333, 0.2533], ["Hf", 0.1589, 0.963, 0.9318], ["Hf", 0.5226, 0.015, 0.8234], ["O", 0.0322, 0.6165, 0.7354], ["O", 0.8192, 0.667, 0.6279], ["O", 0.6726, 0.8601, 0.9119], ["O", 0.2774, 0.7542, 0.689], ["O", 0.2139, 0.6635, 0.8556], ["O", 0.4339, 0.1106, 0.8029], ["O", 0.8854, 0.0207, 0.7872], ["O", 0.8853, 0.0587, 0.8543], ["Hf", 0.0568, 0.1035, 0.8769], ["Hf", 0.1856, 0.6721, 0.9389], ["O", 0.4842, 0.8575, 0.7992], ["O", 0.6868, 0.3182, 0.9626], ["O", 0.2544, 0.5376, 0.7351], ["O", 0.1955, 0.0758, 0.7856], ["O", 0.1098, 0.1536, 0.8292], ["O", 0.3625, 0.3846, 0.7942], ["O", 0.6871, 0.3275, 0.6289], ["Hf", 0.9822, 0.1789, 0.6525], ["O", 0.7808, 0.6728, 0.7874], ["Hf", 0.7522, 0.4905, 0.7911], ["O", 0.9062, 0.3013, 0.6687], ["O", 0.1152, 0.8141, 0.8109], ["O", 0.0945, 0.3829, 0.8303], ["O", 0.1394, 0.9364, 0.68], ["Hf", 0.5248, 0.6958, 0.8694], ["O", 0.6879, 0.5119, 0.6714], ["O", 0.6013, 0.3676, 0.7639], ["La", 0.3218, 0.3542, 0.9279], ["Hf", 0.5336, 0.1638, 0.9402], ["O", 0.1551, 0.8238, 0.6303], ["O", 0.9933, 0.5022, 0.6288], ["O", 0.1725, 0.9268, 0.7322], ["O", 0.3427, 0.6791, 0.9629], ["O", 0.0178, 0.9791, 0.9612], ["Hf", 0.6324, 0.6423, 0.6536], ["O", 0.8893, 0.3115, 0.878], ["O", 0.3455, 0.229, 0.8472], ["O", 0.7757, 0.5048, 0.8901], ["Hf", 0.8529, 0.9695, 0.938], ["O", 0.1801, 0.3285, 0.8766], ["O", 0.5632, 0.7708, 0.676], ["O", 0.6797, 0.4281, 0.8282], ["O", 0.3529, 0.2325, 0.7367], ["La", 0.5693, 0.4032, 0.7129], ["O", 0.1534, 0.3078, 0.6282], ["O", 0.1381, 0.2009, 0.6789], ["Hf", 0.3111, 0.8324, 0.8818], ["O", 0.0066, 0.2936, 0.7799], ["O", 0.2206, 0.1277, 0.9034], ["O", 0.0785, 0.9467, 0.8584], ["Hf", 0.9792, 0.8269, 0.6508], ["O", 0.9947, 0.9974, 0.6306], ["O", 0.5849, 0.0491, 0.6795], ["O", 0.1699, 0.8283, 0.9611], ["O", 0.1584, 0.3367, 0.959], ["La", 0.908, 0.3194, 0.9351], ["Hf", 0.4149, 0.1658, 0.8801], ["Hf", 0.2738, 0.3601, 0.8332], ["O", 0.5113, 0.9838, 0.6259], ["O", 0.4915, 0.536, 0.9598], ["Hf", 0.2113, 0.0228, 0.8254], ["O", 0.9376, 0.1273, 0.9094], ["O", 0.1373, 0.782, 0.9076], ["O", 0.5397, 0.7093, 0.7297], ["Hf", 0.1056, 0.6328, 0.8165], ["O", 0.5895, 0.1809, 0.8628], ["O", 0.113, 0.5102, 0.9111], ["La", 0.4446, 0.6586, 0.7801], ["O", 0.4773, 0.4894, 0.6285], ["O", 0.9573, 0.5303, 0.8466], ["O", 0.8109, 0.1078, 0.6261], ["O", 0.4994, 0.2939, 0.9112], ["O", 0.375, 0.7525, 0.9121], ["O", 0.3814, 0.2216, 0.683], ["Hf", 0.514, 0.7115, 0.9379], ["Hf", 0.1992, 0.1014, 0.7101], ["O", 0.3354, 0.1907, 0.6289], ["Hf", 0.7236, 0.848, 0.71], ["Hf", 0.644, 0.9529, 0.6494], ["Hf", 0.7718, 0.1829, 0.6997], ["O", 0.5039, 0.8718, 0.8607], ["O", 0.6532, 0.8015, 0.6255], ["Hf", 0.9325, 0.1675, 0.8172], ["O", 0.8375, 0.7978, 0.7313], ["O", 0.4731, 0.5797, 0.9048], ["Hf", 0.3915, 0.2356, 0.7775], ["O", 0.9675, 0.906, 0.9109], ["O", 0.8178, 0.0347, 0.6785], ["La", 0.9812, 0.8629, 0.7689], ["O", 0.215, 0.5987, 0.787], ["O", 0.3404, 0.9756, 0.8506], ["O", 0.6876, 0.8231, 0.9636], ["O", 0.3752, 0.0103, 0.9085], ["Hf", 0.7604, 0.3814, 0.8612], ["O", 0.9947, 0.6496, 0.6731], ["O", 0.7183, 0.3293, 0.696], ["O", 0.9254, 0.3017, 0.7301], ["Hf", 0.1171, 0.7626, 0.7073], ["Hf", 0.3709, 0.6216, 0.7006], ["La", 0.8911, 0.7274, 0.8748], ["Hf", 0.0857, 0.4538, 0.8703], ["Hf", 0.8156, 0.439, 0.6585], ["O", 0.4509, 0.4994, 0.6839], ["Hf", 0.32, 0.3336, 0.6551], ["O", 0.3229, 0.6862, 0.6258], ["O", 0.6851, 0.1695, 0.9179], ["O", 0.8479, 0.1205, 0.9629], ["La", 0.3809, 0.0385, 0.6559], ["O", 0.7057, 0.7385, 0.8591], ["O", 0.946, 0.5142, 0.7877], ["Hf", 0.0686, 0.4776, 0.7555], ["O", 0.4085, 0.5652, 0.8396], ["O", 0.8134, 0.7935, 0.675], ["O", 0.7402, 0.0238, 0.7301], ["O", 0.7324, 0.1349, 0.822], ["Hf", 0.9201, 0.1354, 0.7521], ["O", 0.4976, 0.0001, 0.9628], ["O", 0.2227, 0.5043, 0.6715], ["O", 0.0458, 0.0905, 0.7333], ["Hf", 0.1694, 0.6273, 0.651], ["O", 0.3247, 0.1398, 0.9576], ["O", 0.0226, 0.5315, 0.9624], ["La", 0.7153, 0.0573, 0.8815]]}, "structure_after_r2scan": {"lattice_angstrom": [[9.567, 5.524, 0.0], [-9.567, 5.524, 0.0], [0.0, 0.0, 47.574]], "sites_fractional": [["Ga", 0.9962, 0.501, 0.5896], ["Ga", 0.1648, 0.8324, 0.591], ["Ga", 0.9979, 0.0021, 0.5907], ["Ga", 0.1647, 0.3341, 0.5891], ["Ga", 0.3325, 0.6697, 0.5885], ["Ga", 0.3318, 0.171, 0.59], ["Ga", 0.496, 0.4982, 0.5892], ["Ga", 0.6648, 0.8295, 0.5873], ["Ga", 0.4996, 0.998, 0.5876], ["Ga", 0.6667, 0.3334, 0.591], ["Ga", 0.8297, 0.6656, 0.5892], ["Ga", 0.8274, 0.1614, 0.5881], ["N", 0.1627, 0.6671, 0.5758], ["N", 0.3311, 0.0013, 0.5774], ["N", 0.1642, 0.1668, 0.5762], ["N", 0.3303, 0.5002, 0.5761], ["N", 0.4997, 0.8326, 0.5746], ["N", 0.5005, 0.3337, 0.5765], ["N", 0.6629, 0.6621, 0.5754], ["N", 0.8324, 0.9972, 0.5752], ["N", 0.6649, 0.1677, 0.5757], ["N", 0.8308, 0.5001, 0.5761], ["N", 0.9989, 0.835, 0.5772], ["N", 0.9961, 0.3325, 0.5769], ["Ga", 0.1658, 0.667, 0.5352], ["Ga", 0.3324, 0.0001, 0.5357], ["Ga", 0.1661, 0.1663, 0.5353], ["Ga", 0.3331, 0.5001, 0.5351], ["Ga", 0.4999, 0.8331, 0.5344], ["Ga", 0.5006, 0.3334, 0.5355], ["Ga", 0.6663, 0.6657, 0.5348], ["Ga", 0.8339, 0.9996, 0.5347], ["Ga", 0.6666, 0.1675, 0.535], ["Ga", 0.8329, 0.4999, 0.5354], ["Ga", 0.0001, 0.8339, 0.5358], ["Ga", 0.9997, 0.3337, 0.5354], ["N", 0.0, 0.5, 0.5217], ["N", 0.1667, 0.8333, 0.5217], ["N", 0.0, 0.0, 0.5217], ["N", 0.1667, 0.3333, 0.5217], ["N", 0.3333, 0.6667, 0.5217], ["N", 0.3333, 0.1667, 0.5217], ["N", 0.5, 0.5, 0.5217], ["N", 0.6667, 0.8333, 0.5217], ["N", 0.5, 0.0, 0.5217], ["N", 0.6667, 0.3333, 0.5217], ["N", 0.8333, 0.6667, 0.5217], ["N", 0.8333, 0.1667, 0.5217], ["Ga", 0.0, 0.5, 0.4806], ["Ga", 0.1667, 0.8333, 0.4806], ["Ga", 0.0, 0.0, 0.4806], ["Ga", 0.1667, 0.3333, 0.4806], ["Ga", 0.3333, 0.6667, 0.4806], ["Ga", 0.3333, 0.1667, 0.4806], ["Ga", 0.5, 0.5, 0.4806], ["Ga", 0.6667, 0.8333, 0.4806], ["Ga", 0.5, 0.0, 0.4806], ["Ga", 0.6667, 0.3333, 0.4806], ["Ga", 0.8333, 0.6667, 0.4806], ["Ga", 0.8333, 0.1667, 0.4806], ["N", 0.1667, 0.6667, 0.4671], ["N", 0.3333, 1.0, 0.4671], ["N", 0.1667, 0.1667, 0.4671], ["N", 0.3333, 0.5, 0.4671], ["N", 0.5, 0.8333, 0.4671], ["N", 0.5, 0.3333, 0.4671], ["N", 0.6667, 0.6667, 0.4671], ["N", 0.8333, 1.0, 0.4671], ["N", 0.6667, 0.1667, 0.4671], ["N", 0.8333, 0.5, 0.4671], ["N", 0.0, 0.8333, 0.4671], ["N", 1.0, 0.3333, 0.4671], ["Ga", 0.1667, 0.6667, 0.426], ["Ga", 0.3333, 1.0, 0.426], ["Ga", 0.1667, 0.1667, 0.426], ["Ga", 0.3333, 0.5, 0.426], ["Ga", 0.5, 0.8333, 0.426], ["Ga", 0.5, 0.3333, 0.426], ["Ga", 0.6667, 0.6667, 0.426], ["Ga", 0.8333, 1.0, 0.426], ["Ga", 0.6667, 0.1667, 0.426], ["Ga", 0.8333, 0.5, 0.426], ["Ga", 0.0, 0.8333, 0.426], ["Ga", 1.0, 0.3333, 0.426], ["N", 0.0, 0.5, 0.4125], ["N", 0.1667, 0.8333, 0.4125], ["N", 0.0, 0.0, 0.4125], ["N", 0.1667, 0.3333, 0.4125], ["N", 0.3333, 0.6667, 0.4125], ["N", 0.3333, 0.1667, 0.4125], ["N", 0.5, 0.5, 0.4125], ["N", 0.6667, 0.8333, 0.4125], ["N", 0.5, 0.0, 0.4125], ["N", 0.6667, 0.3333, 0.4125], ["N", 0.8333, 0.6667, 0.4125], ["N", 0.8333, 0.1667, 0.4125], ["Ga", 0.0, 0.5, 0.3714], ["Ga", 0.1667, 0.8333, 0.3714], ["Ga", 0.0, 0.0, 0.3714], ["Ga", 0.1667, 0.3333, 0.3714], ["Ga", 0.3333, 0.6667, 0.3714], ["Ga", 0.3333, 0.1667, 0.3714], ["Ga", 0.5, 0.5, 0.3714], ["Ga", 0.6667, 0.8333, 0.3714], ["Ga", 0.5, 0.0, 0.3714], ["Ga", 0.6667, 0.3333, 0.3714], ["Ga", 0.8333, 0.6667, 0.3714], ["Ga", 0.8333, 0.1667, 0.3714], ["N", 0.1667, 0.6667, 0.3579], ["N", 0.3333, 1.0, 0.3579], ["N", 0.1667, 0.1667, 0.3579], ["N", 0.3333, 0.5, 0.3579], ["N", 0.5, 0.8333, 0.3579], ["N", 0.5, 0.3333, 0.3579], ["N", 0.6667, 0.6667, 0.3579], ["N", 0.8333, 1.0, 0.3579], ["N", 0.6667, 0.1667, 0.3579], ["N", 0.8333, 0.5, 0.3579], ["N", 0.0, 0.8333, 0.3579], ["N", 1.0, 0.3333, 0.3579], ["H", 0.3333, 1.0, 0.3365], ["H", 0.1667, 0.1667, 0.3365], ["H", 0.3333, 0.5, 0.3365], ["H", 0.5, 0.8333, 0.3365], ["H", 0.6667, 0.6667, 0.3365], ["H", 0.6667, 0.1667, 0.3365], ["H", 0.8333, 0.5, 0.3365], ["H", 0.0, 0.8333, 0.3365], ["H", 1.0, 0.3333, 0.3365], ["Ga", 0.0062, 0.5064, 0.0007], ["Ga", 0.1725, 0.8365, 0.0003], ["Ga", 0.0063, 0.003, 0.0], ["Ga", 0.1654, 0.3351, 0.9973], ["Ga", 0.3363, 0.6673, 0.0017], ["Ga", 0.3325, 0.1648, 0.9975], ["Ga", 0.4984, 0.5047, 0.9978], ["Ga", 0.6727, 0.8357, 0.0019], ["Ga", 0.5022, 0.9998, 0.0001], ["Ga", 0.6696, 0.3324, 0.0007], ["Ga", 0.8349, 0.6672, 0.0073], ["Ga", 0.8339, 0.1607, 0.0004], ["N", 0.1715, 0.6713, 0.0144], ["N", 0.3354, 0.0028, 0.0138], ["N", 0.1702, 0.1701, 0.0126], ["N", 0.3321, 0.4989, 0.0136], ["N", 0.5047, 0.834, 0.0141], ["N", 0.5001, 0.3359, 0.0115], ["N", 0.6668, 0.6647, 0.0141], ["N", 0.8399, 0.9986, 0.0148], ["N", 0.6702, 0.1656, 0.0143], ["N", 0.8363, 0.501, 0.0141], ["N", 0.0036, 0.8341, 0.0137], ["N", 0.999, 0.3347, 0.0127], ["Ga", 0.1676, 0.6676, 0.0549], ["Ga", 0.3341, 0.0013, 0.0543], ["Ga", 0.1681, 0.1683, 0.0537], ["Ga", 0.3325, 0.499, 0.0541], ["Ga", 0.5003, 0.834, 0.0547], ["Ga", 0.4988, 0.3334, 0.0533], ["Ga", 0.6643, 0.6657, 0.0554], ["Ga", 0.8346, 0.0004, 0.055], ["Ga", 0.6672, 0.1659, 0.0546], ["Ga", 0.8336, 0.4982, 0.0554], ["Ga", 0.0024, 0.8356, 0.0552], ["Ga", 0.0004, 0.3331, 0.0538], ["N", 0.0, 0.5, 0.068], ["N", 0.1667, 0.8333, 0.068], ["N", 0.0, 0.0, 0.068], ["N", 0.1667, 0.3333, 0.068], ["N", 0.3333, 0.6667, 0.068], ["N", 0.3333, 0.1667, 0.068], ["N", 0.5, 0.5, 0.068], ["N", 0.6667, 0.8333, 0.068], ["N", 0.5, 0.0, 0.068], ["N", 0.6667, 0.3333, 0.068], ["N", 0.8333, 0.6667, 0.068], ["N", 0.8333, 0.1667, 0.068], ["Ga", 0.0, 0.5, 0.1092], ["Ga", 0.1667, 0.8333, 0.1092], ["Ga", 0.0, 0.0, 0.1092], ["Ga", 0.1667, 0.3333, 0.1092], ["Ga", 0.3333, 0.6667, 0.1092], ["Ga", 0.3333, 0.1667, 0.1092], ["Ga", 0.5, 0.5, 0.1092], ["Ga", 0.6667, 0.8333, 0.1092], ["Ga", 0.5, 0.0, 0.1092], ["Ga", 0.6667, 0.3333, 0.1092], ["Ga", 0.8333, 0.6667, 0.1092], ["Ga", 0.8333, 0.1667, 0.1092], ["N", 0.1667, 0.6667, 0.1226], ["N", 0.3333, 1.0, 0.1226], ["N", 0.1667, 0.1667, 0.1226], ["N", 0.3333, 0.5, 0.1226], ["N", 0.5, 0.8333, 0.1226], ["N", 0.5, 0.3333, 0.1226], ["N", 0.6667, 0.6667, 0.1226], ["N", 0.8333, 1.0, 0.1226], ["N", 0.6667, 0.1667, 0.1226], ["N", 0.8333, 0.5, 0.1226], ["N", 0.0, 0.8333, 0.1226], ["N", 1.0, 0.3333, 0.1226], ["Ga", 0.1667, 0.6667, 0.1638], ["Ga", 0.3333, 1.0, 0.1638], ["Ga", 0.1667, 0.1667, 0.1638], ["Ga", 0.3333, 0.5, 0.1638], ["Ga", 0.5, 0.8333, 0.1638], ["Ga", 0.5, 0.3333, 0.1638], ["Ga", 0.6667, 0.6667, 0.1638], ["Ga", 0.8333, 1.0, 0.1638], ["Ga", 0.6667, 0.1667, 0.1638], ["Ga", 0.8333, 0.5, 0.1638], ["Ga", 0.0, 0.8333, 0.1638], ["Ga", 1.0, 0.3333, 0.1638], ["N", 0.0, 0.5, 0.1772], ["N", 0.1667, 0.8333, 0.1772], ["N", 0.0, 0.0, 0.1772], ["N", 0.1667, 0.3333, 0.1772], ["N", 0.3333, 0.6667, 0.1772], ["N", 0.3333, 0.1667, 0.1772], ["N", 0.5, 0.5, 0.1772], ["N", 0.6667, 0.8333, 0.1772], ["N", 0.5, 0.0, 0.1772], ["N", 0.6667, 0.3333, 0.1772], ["N", 0.8333, 0.6667, 0.1772], ["N", 0.8333, 0.1667, 0.1772], ["Ga", 0.0, 0.5, 0.2184], ["Ga", 0.1667, 0.8333, 0.2184], ["Ga", 0.0, 0.0, 0.2184], ["Ga", 0.1667, 0.3333, 0.2184], ["Ga", 0.3333, 0.6667, 0.2184], ["Ga", 0.3333, 0.1667, 0.2184], ["Ga", 0.5, 0.5, 0.2184], ["Ga", 0.6667, 0.8333, 0.2184], ["Ga", 0.5, 0.0, 0.2184], ["Ga", 0.6667, 0.3333, 0.2184], ["Ga", 0.8333, 0.6667, 0.2184], ["Ga", 0.8333, 0.1667, 0.2184], ["N", 0.1667, 0.6667, 0.2318], ["N", 0.3333, 1.0, 0.2318], ["N", 0.1667, 0.1667, 0.2318], ["N", 0.3333, 0.5, 0.2318], ["N", 0.5, 0.8333, 0.2318], ["N", 0.5, 0.3333, 0.2318], ["N", 0.6667, 0.6667, 0.2318], ["N", 0.8333, 1.0, 0.2318], ["N", 0.6667, 0.1667, 0.2318], ["N", 0.8333, 0.5, 0.2318], ["N", 0.0, 0.8333, 0.2318], ["N", 1.0, 0.3333, 0.2318], ["H", 0.3333, 1.0, 0.2533], ["H", 0.1667, 0.1667, 0.2533], ["H", 0.3333, 0.5, 0.2533], ["H", 0.5, 0.8333, 0.2533], ["H", 0.6667, 0.6667, 0.2533], ["H", 0.6667, 0.1667, 0.2533], ["H", 0.8333, 0.5, 0.2533], ["H", 0.0, 0.8333, 0.2533], ["H", 1.0, 0.3333, 0.2533], ["Hf", 0.1596, 0.9735, 0.9319], ["Hf", 0.5271, 0.0372, 0.8238], ["O", 0.0322, 0.6337, 0.7355], ["O", 0.8211, 0.6744, 0.6282], ["O", 0.6715, 0.8741, 0.9119], ["O", 0.2816, 0.7756, 0.6886], ["O", 0.2148, 0.6809, 0.8556], ["O", 0.439, 0.1343, 0.8036], ["O", 0.8908, 0.0407, 0.7872], ["O", 0.8933, 0.0812, 0.8544], ["Hf", 0.0621, 0.1243, 0.8772], ["Hf", 0.1869, 0.6836, 0.9387], ["O", 0.4891, 0.8811, 0.7994], ["O", 0.6865, 0.326, 0.9631], ["O", 0.2568, 0.5581, 0.7353], ["O", 0.2009, 0.0949, 0.7857], ["O", 0.1164, 0.1745, 0.8288], ["O", 0.3664, 0.4059, 0.7948], ["O", 0.6876, 0.3388, 0.6291], ["Hf", 0.9862, 0.1961, 0.653], ["O", 0.7866, 0.6927, 0.7878], ["Hf", 0.7547, 0.5094, 0.791], ["O", 0.9079, 0.3163, 0.6685], ["O", 0.1165, 0.8332, 0.8113], ["O", 0.0993, 0.4029, 0.8305], ["O", 0.1364, 0.9483, 0.6803], ["Hf", 0.5323, 0.7159, 0.8708], ["O", 0.688, 0.5261, 0.6717], ["O", 0.6026, 0.3896, 0.7637], ["La", 0.3263, 0.3685, 0.9278], ["Hf", 0.5346, 0.1723, 0.9404], ["O", 0.1561, 0.8322, 0.6305], ["O", 0.9932, 0.5147, 0.6286], ["O", 0.1748, 0.9429, 0.7323], ["O", 0.3413, 0.6867, 0.9629], ["O", 0.0173, 0.9864, 0.9614], ["Hf", 0.6282, 0.6531, 0.6542], ["O", 0.8913, 0.3313, 0.8787], ["O", 0.3486, 0.249, 0.8486], ["O", 0.7723, 0.5224, 0.8896], ["Hf", 0.8539, 0.9792, 0.9376], ["O", 0.1829, 0.346, 0.8771], ["O", 0.5628, 0.7852, 0.6762], ["O", 0.6829, 0.4466, 0.828], ["O", 0.3551, 0.2483, 0.7368], ["La", 0.5691, 0.4159, 0.7132], ["O", 0.1581, 0.3192, 0.6282], ["O", 0.1421, 0.2144, 0.6786], ["Hf", 0.3163, 0.8482, 0.8818], ["O", 0.0092, 0.3141, 0.7799], ["O", 0.2219, 0.141, 0.9041], ["O", 0.0846, 0.9686, 0.8587], ["Hf", 0.9772, 0.8374, 0.6513], ["O", 0.996, 0.0061, 0.6304], ["O", 0.5891, 0.0635, 0.6792], ["O", 0.1712, 0.8383, 0.9613], ["O", 0.1607, 0.3414, 0.9594], ["La", 0.9111, 0.3296, 0.935], ["Hf", 0.416, 0.1797, 0.8807], ["Hf", 0.2797, 0.3807, 0.834], ["O", 0.5116, 0.991, 0.626], ["O", 0.4918, 0.5471, 0.9606], ["Hf", 0.2165, 0.0427, 0.8256], ["O", 0.9399, 0.1403, 0.9097], ["O", 0.1386, 0.7946, 0.9075], ["O", 0.5417, 0.7235, 0.7298], ["Hf", 0.1065, 0.6514, 0.8167], ["O", 0.5918, 0.1972, 0.8631], ["O", 0.1165, 0.5216, 0.9114], ["La", 0.4469, 0.6807, 0.7796], ["O", 0.4807, 0.4969, 0.6282], ["O", 0.9583, 0.5493, 0.8471], ["O", 0.8155, 0.1208, 0.6261], ["O", 0.5012, 0.3051, 0.9121], ["O", 0.3765, 0.7657, 0.9123], ["O", 0.3843, 0.2318, 0.6831], ["Hf", 0.5154, 0.7241, 0.9384], ["Hf", 0.2005, 0.1164, 0.7107], ["O", 0.337, 0.1952, 0.6287], ["Hf", 0.7252, 0.8659, 0.7101], ["Hf", 0.6488, 0.9671, 0.6495], ["Hf", 0.7758, 0.2007, 0.6998], ["O", 0.5068, 0.8891, 0.8609], ["O", 0.6545, 0.8125, 0.6258], ["Hf", 0.9387, 0.1881, 0.8173], ["O", 0.8444, 0.8243, 0.7313], ["O", 0.4766, 0.5944, 0.9056], ["Hf", 0.3945, 0.2568, 0.7778], ["O", 0.9686, 0.917, 0.9111], ["O", 0.8227, 0.0504, 0.6787], ["La", 0.9861, 0.8846, 0.7697], ["O", 0.2162, 0.6183, 0.7871], ["O", 0.3436, 0.9934, 0.851], ["O", 0.6915, 0.8314, 0.9636], ["O", 0.3759, 0.0226, 0.9089], ["Hf", 0.7615, 0.399, 0.8612], ["O", 0.9938, 0.6619, 0.6735], ["O", 0.7185, 0.3434, 0.6959], ["O", 0.9273, 0.32, 0.73], ["Hf", 0.1188, 0.7781, 0.7074], ["Hf", 0.3697, 0.6373, 0.7003], ["La", 0.8987, 0.7452, 0.8742], ["Hf", 0.0876, 0.4717, 0.8703], ["Hf", 0.8154, 0.4542, 0.6584], ["O", 0.4479, 0.5122, 0.6831], ["Hf", 0.3249, 0.3386, 0.6546], ["O", 0.3195, 0.688, 0.6258], ["O", 0.6867, 0.1814, 0.9182], ["O", 0.8493, 0.1289, 0.9629], ["La", 0.3813, 0.0438, 0.6573], ["O", 0.7125, 0.7608, 0.8596], ["O", 0.948, 0.5326, 0.7879], ["Hf", 0.0702, 0.4962, 0.7558], ["O", 0.4125, 0.5835, 0.8416], ["O", 0.8114, 0.8055, 0.6749], ["O", 0.743, 0.0421, 0.7301], ["O", 0.7379, 0.1546, 0.8225], ["Hf", 0.9228, 0.1548, 0.7524], ["O", 0.5006, 0.0067, 0.9626], ["O", 0.2144, 0.5199, 0.6732], ["O", 0.0527, 0.1148, 0.7339], ["Hf", 0.1678, 0.6416, 0.651], ["O", 0.3271, 0.1483, 0.9581], ["O", 0.0256, 0.5412, 0.9627], ["La", 0.7202, 0.0743, 0.881]]}, "definitions": "The barrier for holes is the channel's valence edge less the insulator's, and that for electrons is the insulator's conduction edge less the channel's. By our own rule, the glass's valence edge passes over one filled level for every 20 anions, which in oxides usually puts it 0.2 to 0.7 eV under the highest, and with nitrogen can put it further. Its conduction edge passes over up to as many empty levels that are spread over fewer than ten atoms.", "run_times": ["r²SCAN and HSE06 on the channel's crystal (4 atoms): 11 s on 16 vCPUs (Intel Xeon).", "melt, quench and vibrations of the glass with PET-MAD, 6 runs (87 atoms): 775 to 842 s each on 4 vCPUs (Intel Xeon).", "r²SCAN relaxation of the glass in the DFT code, 6 runs (87 atoms): 113 to 552 s each on 16 vCPUs (AMD EPYC, Intel Xeon).", "levels of the glass in the DFT code, once with HSE06 and twice with dielectric-dependent PBE0, 6 runs (87 atoms): 281 to 565 s each on 16 vCPUs (AMD EPYC).", "melt and quench of the insulator on the channel with PET-MAD, 10 runs (293 atoms): 813 to 1,729 s each on 16 vCPUs (AMD EPYC, Intel Xeon).", "r²SCAN relaxation of the stack in the DFT code, 10 runs (383 atoms): 530 to 1,262 s each on 16 vCPUs (AMD EPYC, Intel Xeon)."]}